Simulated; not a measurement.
{"formula": "Ga3AlO6", "space_group": "P-1", "property": "point defect", "of": {"defect": "interstitial Al"}, "method": {"name": "r²SCAN supercell at one k-point, searched from several starting structures in PBEsol, corrected for its size, and set against HSE06's band edges", "program": "VASP 6.6.1, with our DFT code for the band edges and the permittivity, and pydefect 0.10.1 for the correction", "known_error": "This sort of defect wasn't checked systematically, but donors' levels deeper than 0.1 eV were 0.4 eV from measured ones on average, and anion vacancies' 0.6 eV; formation energies were 0.5 eV off for Schottky and Frenkel pairs, nearly all in halides, and a like calculation of neutral oxygen vacancies was 0.8 eV off."}, "notes": ["Charges from +4 to +1 were calculated, in a supercell of 100 atoms whose images lie 10.4 Å apart. There, at one mean-value k-point, away from Γ, VASP relaxed 23 defect structures with PBEsol, and then, with r²SCAN, the best at each charge that the defect held. A relaxation stops, often at its first step in the second functional, once it is predicted to gain under 4 meV more in the first or 8 meV in the second, and that gain is counted. One that runs out of steps may have up to 50 meV left. The size correction (after Kumagai and Oba) uses a static permittivity of 9.2 to 11.9 by axis.", "The remaining notes are on the crystal's structure and ground state.", "The gap in r²SCAN is typically 20 to 30% too narrow, by our tests."], "caution": "Some of these results are doubtful; see the notes after them.", "structure": {"cell": {"a": 6.001, "b": 6.244, "c": 6.498, "alpha": 71.31, "beta": 62.51, "gamma": 76.06}, "sites": [["Ga", "2i", 0.0764, 0.3186, 0.1892], ["Ga", "2i", 0.1054, 0.1787, 0.7049], ["Ga", "2i", 0.401, 0.8149, 0.2957], ["Al", "2i", 0.4206, 0.6808, 0.8207], ["O", "2i", 0.0618, 0.6551, 0.0613], ["O", "2i", 0.1294, 0.9929, 0.248], ["O", "2i", 0.2335, 0.3286, 0.3884], ["O", "2i", 0.2851, 0.6709, 0.6145], ["O", "2i", 0.3706, 0.998, 0.7633], ["O", "2i", 0.4497, 0.352, 0.9365]], "relaxed_in": "r²SCAN", "starting_structure": "an ordered model of a disordered alloy, made by putting other elements into a structure from the Materials Project or the Crystallography Open Database and relaxing it with the learned potential PET-OMat"}, "values": {"host_band_gap_eV": 4.63, "stable_charges": null, "transition_levels": [{"charges": "+3/+1", "above_valence_band_eV": null, "below_conduction_band_eV": null}], "formation_energy_with_fermi_level_at_valence_band_top_eV": {"+3": -5.41, "+2": -1.74, "+1": 1.62}, "formation_energy_with_fermi_level_in_mid_gap_eV": 1.54, "growth_for_these_energies": {"favours_the_defect": "most", "chemical_potentials_from_elements_at_0_K_eV": {"Al": -3.23}, "in_equilibrium_with": ["solid Al₂O₃ from the Materials Project", "solid GaO from our own calculations"]}, "opposite_growth": {"chemical_potentials_from_elements_at_0_K_eV": {"Al": -6.62}, "in_equilibrium_with": ["O₂ gas at 1000 K and 1 bar", "solid Ga₂O₃ from the Materials Project"], "adds_to_formation_energy_eV": 3.39}}, "ground_state": {"method": "r²SCAN", "program": "our DFT code", "energy_above_hull_meV_per_atom": 3, "magnetic_order": "none"}, "notes_on_the_results": {"notes": ["Aligned by the mean electrostatic potential, HSE06's valence-band top lies 0.87 eV below r²SCAN's, and its conduction-band bottom 0.30 eV above r²SCAN's, whose gap is 3.46 eV with the supercell's settings. Unless it is said below, a deep level stays put while those edges move, so its depth changes by that edge's shift.", "At a charge of +3, it has 6 O at 1.84 to 2.01 Å, and 2 Ga atoms have moved 1.4 to 1.7 Å away from it. At a charge of +1, it has 4 O at 1.71 to 1.82 Å, and one Ga atom has moved 2.3 Å away from it.", "These energies put the crystal 3 meV per atom above its competing phases of other formulas, which is within the functional's error, so it is taken as level with them, which narrows the chemical potentials' range or fixes them. From its element at 0 K, whatever else that would form, it costs 3.23 eV less.", "No run was made at a negative charge, since the search stops where PBEsol shows no level of the defect's own for more electrons, so such a state isn't ruled out. No search was made for a distortion that traps its electron on the host's atoms, and one so light is taken to stay free. At charges of +3 and +1, nine of the structures began with this Al exchanged with a nearby Ga. Low-lying results were relaxed at neighbouring charges too. The promising ones were relaxed with r²SCAN too, and were to count only where they lay over 0.05 eV below the best other structure. In VASP's runs with r²SCAN, those led to a lower structure than the rest of the search did, by 0.69 eV at +3 and 1.48 eV at +1. Only those structures led to a state that holds a charge of +2. At +3 this Al shares a site with one Ga, 3.08 Å away. At +2 and +1 this Al has taken the place of one Ga, and lies 0.34 Å from that site. So the defect is there really Al on Ga's site, with an interstitial Ga 2.58 to 2.61 Å away. At +1 that Ga has 4 O at 1.97 to 2.09 Å and 1 Ga at 2.24 Å. No barrier between the forms was calculated, so a higher one may persist, with other levels. With a shallow or a trapped carrier, the defect keeps the form that it has at the charge which binds that carrier. Not every stable charge has that form, and a level between two forms holds only in equilibrium, since the atoms have to change places. Once this Al has the site of one Ga, and that atom lies about 3.3 Å away or more, the two are taken as separate defects, and aren't counted here. Those may together cost less.", "Where this defect's charge is +3 or +2, an atom has left its site, or a carrier lies some way off, so the defect has no clear centre. The size correction's point charge is then put at whichever of several places, among the defect's parts, makes the correction largest. One point charge describes so extended a defect only roughly, so those energies and their levels are less sure.", "No charge more negative than +1 was calculated. The defect may rearrange again to take more carriers, so which of those are stable isn't known.", "These numbers aren't settled, and are only for information. With the Fermi level at the valence-band top, the formation energy came out at 6.21 eV at a charge of 0.", "O₂ is taken as no richer than at 1000 K and 1 bar, and all else is at 0 K. With the Fermi level less than 1.80 eV above the valence-band top its energy is below zero, so it would form until it had pushed the Fermi level back.", "The size correction reaches 2.0 eV, so the energy at a charge of +3 is less sure. Each charge's spin was chosen in PBEsol, at a k-point that splits degenerate levels, so a higher one may be the true one. Only its likeliest places were calculated, so a lower one may have been missed. Only the nearest neighbours are listed, so longer bonds may be left out. HSE06 often makes so wide a gap too narrow, by a few tenths of an eV or, in the widest, by over 2 eV, so levels may lie further from one edge or both than is given, and one just inside the true gap may be missed. The edges' error also passes into the formation energies of charged states, and of those with a shallow or localised carrier.", "At some charges this defect may be lower with a carrier that traps itself beside it, since such a trap wasn't sought at every charge. So the values that this is likeliest to change aren't given, and the others are for the structures that were found."]}, "run_times": {"this_property": ["Our DFT code, r²SCAN single point (20 atoms, 48 k-points): 13 s on 4 vCPUs (AMD EPYC).", "Our DFT code, HSE06 single point with band energies (20 atoms, 3×3×3 k-mesh, bands at 2 k-points): 47 s on 16 vCPUs (AMD EPYC).", "Our DFT code, r²SCAN single point with band energies (20 atoms, 100 k-points, bands at 4 k-points): 10 s on 16 vCPUs (AMD EPYC).", "Our DFT code, r²SCAN DFPT Γ-point phonons, permittivity and Born charges with their ground state (20 atoms, 48 k-points, further k-points of its own for the field's response): 53 s on 16 vCPUs (AMD EPYC).", "pydefect, finite-size charge corrections, 30 runs: 2 to 4 s each on 4 vCPUs, summing to 85 s.", "Its runs, timed or not, include those on the perfect crystal, and any on an element, but not those behind its hull of competing phases."]}}